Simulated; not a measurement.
{"formula": "C18H13Br3N2O", "space_group": "P-1", "property": "electric field gradients and quadrupole couplings", "method": {"name": "r²SCAN+rVV10", "program": "dft", "known_error": "In our tests on 74 crystals, 83 quadrupole couplings of various elements lay typically 10% from the measured ones, and within 25% four times in five, though small ones can be far off."}, "notes": ["The gradients are for atoms at rest. Vzz is the tensor's principal value of largest size. A coupling is the size of eQVzz/h, for the isotope's tabulated quadrupole moment Q (Stone, IAEA, INDC(NDS)-0833, 2021). A site's number counts its element's sites in the structure's order.", "Our tests had no ²H, and no ¹⁴N in a molecule. Where water or a CH₃, NH₃ or NH₄ group turns, a measured coupling is an average, and can be far smaller.", "The remaining notes are on the crystal's structure and ground state.", "In a crystal of molecules, the gap in r²SCAN+rVV10 was typically 35 to 45% narrower than by G₀W₀ in our tests."], "caution": "Some of these results are doubtful; see the notes after them.", "structure": {"cell": {"a": 8.115, "b": 10.159, "c": 10.713, "alpha": 74.7, "beta": 87.7, "gamma": 81.39}, "sites": [["C", "2i", 0.0114, 0.2853, 0.2119], ["C", "2i", 0.0218, 0.791, 0.5511], ["C", "2i", 0.0512, 0.845, 0.1291], ["C", "2i", 0.0743, 0.6012, 0.1457], ["C", "2i", 0.0746, 0.7735, 0.6854], ["C", "2i", 0.089, 0.3994, 0.8137], ["C", "2i", 0.1186, 0.1509, 0.8343], ["C", "2i", 0.1461, 0.7246, 0.1195], ["C", "2i", 0.158, 0.2256, 0.4623], ["C", "2i", 0.173, 0.3404, 0.2189], ["C", "2i", 0.1883, 0.2767, 0.8023], ["C", "2i", 0.2055, 0.3453, 0.3575], ["C", "2i", 0.2215, 0.0275, 0.8282], ["C", "2i", 0.2906, 0.474, 0.0356], ["C", "2i", 0.3571, 0.2747, 0.7627], ["C", "2i", 0.3641, 0.3257, 0.0676], ["C", "2i", 0.3855, 0.0281, 0.791], ["C", "2i", 0.4533, 0.1529, 0.7574], ["H", "2i", 0.0322, 0.7031, 0.8854], ["H", "2i", 0.0527, 0.885, 0.4848], ["H", "2i", 0.1067, 0.9393, 0.1091], ["H", "2i", 0.1274, 0.4373, 0.3728], ["H", "2i", 0.1451, 0.493, 0.7926], ["H", "2i", 0.1681, 0.9322, 0.8541], ["H", "2i", 0.1838, 0.2371, 0.5575], ["H", "2i", 0.1917, 0.8077, 0.698], ["H", "2i", 0.2761, 0.7224, 0.0924], ["H", "2i", 0.4089, 0.3709, 0.7368], ["H", "2i", 0.4177, 0.8476, 0.2737], ["H", "2i", 0.4641, 0.9338, 0.7853], ["H", "2i", 0.4606, 0.2839, 0.0102], ["O", "2i", 0.3228, 0.5685, 0.9454], ["N", "2i", 0.1726, 0.4794, 0.1306], ["N", "2i", 0.3027, 0.2522, 0.1686], ["Br", "2i", 0.1705, 0.6471, 0.4829], ["Br", "2i", 0.2934, 0.0485, 0.4581], ["Br", "2i", 0.4326, 0.3767, 0.3803]], "relaxed_in": "r²SCAN+rVV10", "starting_structure": "a measured one from the Crystallography Open Database"}, "values": {"sites": {"C1": {"Vzz_1e21_V_per_m2": -2.43, "asymmetry": 0.95}, "C2": {"Vzz_1e21_V_per_m2": 4.54, "asymmetry": 0.33}, "C3": {"Vzz_1e21_V_per_m2": 2.9, "asymmetry": 0.21}, "C4": {"Vzz_1e21_V_per_m2": -2.9, "asymmetry": 0.28}, "C5": {"Vzz_1e21_V_per_m2": 2.62, "asymmetry": 0.66}, "C6": {"Vzz_1e21_V_per_m2": 2.54, "asymmetry": 0.06}, "C7": {"Vzz_1e21_V_per_m2": 2.85, "asymmetry": 0.1}, "C8": {"Vzz_1e21_V_per_m2": 2.55, "asymmetry": 0.41}, "C9": {"Vzz_1e21_V_per_m2": 3.89, "asymmetry": 0.4}, "C10": {"Vzz_1e21_V_per_m2": 2.51, "asymmetry": 0.36}, "C11": {"Vzz_1e21_V_per_m2": 2.83, "asymmetry": 0.09}, "C12": {"Vzz_1e21_V_per_m2": 3.57, "asymmetry": 0.41}, "C13": {"Vzz_1e21_V_per_m2": 2.8, "asymmetry": 0.32}, "C14": {"Vzz_1e21_V_per_m2": 3.0, "asymmetry": 0.79}, "C15": {"Vzz_1e21_V_per_m2": 2.83, "asymmetry": 0.31}, "C16": {"Vzz_1e21_V_per_m2": 3.77, "asymmetry": 0.31}, "C17": {"Vzz_1e21_V_per_m2": 3.32, "asymmetry": 0.13}, "C18": {"Vzz_1e21_V_per_m2": 3.16, "asymmetry": 0.14}, "H1": {"Vzz_1e21_V_per_m2": 2.81, "asymmetry": 0.07, "isotope": "2H", "quadrupole_coupling_size_MHz": 0.194, "highest_NQR_line_MHz": 0.149}, "H2": {"Vzz_1e21_V_per_m2": 2.7, "asymmetry": 0.02, "isotope": "2H", "quadrupole_coupling_size_MHz": 0.186, "highest_NQR_line_MHz": 0.141}, "H3": {"Vzz_1e21_V_per_m2": 2.84, "asymmetry": 0.07, "isotope": "2H", "quadrupole_coupling_size_MHz": 0.196, "highest_NQR_line_MHz": 0.15}, "H4": {"Vzz_1e21_V_per_m2": 2.54, "asymmetry": 0.01, "isotope": "2H", "quadrupole_coupling_size_MHz": 0.176, "highest_NQR_line_MHz": 0.132}, "H5": {"Vzz_1e21_V_per_m2": 2.81, "asymmetry": 0.09, "isotope": "2H", "quadrupole_coupling_size_MHz": 0.194, "highest_NQR_line_MHz": 0.15}, "H6": {"Vzz_1e21_V_per_m2": 2.87, "asymmetry": 0.07, "isotope": "2H", "quadrupole_coupling_size_MHz": 0.199, "highest_NQR_line_MHz": 0.152}, "H7": {"Vzz_1e21_V_per_m2": 2.67, "asymmetry": 0.01, "isotope": "2H", "quadrupole_coupling_size_MHz": 0.185, "highest_NQR_line_MHz": 0.139}, "H8": {"Vzz_1e21_V_per_m2": 2.83, "asymmetry": 0.07, "isotope": "2H", "quadrupole_coupling_size_MHz": 0.195, "highest_NQR_line_MHz": 0.15}, "H9": {"Vzz_1e21_V_per_m2": 2.94, "asymmetry": 0.08, "isotope": "2H", "quadrupole_coupling_size_MHz": 0.203, "highest_NQR_line_MHz": 0.156}, "H10": {"Vzz_1e21_V_per_m2": 2.83, "asymmetry": 0.07, "isotope": "2H", "quadrupole_coupling_size_MHz": 0.195, "highest_NQR_line_MHz": 0.15}, "H11": {"Vzz_1e21_V_per_m2": 2.86, "asymmetry": 0.05, "isotope": "2H", "quadrupole_coupling_size_MHz": 0.197, "highest_NQR_line_MHz": 0.151}, "H12": {"Vzz_1e21_V_per_m2": 2.78, "asymmetry": 0.05, "isotope": "2H", "quadrupole_coupling_size_MHz": 0.192, "highest_NQR_line_MHz": 0.147}, "H13": {"Vzz_1e21_V_per_m2": 2.86, "asymmetry": 0.04, "isotope": "2H", "quadrupole_coupling_size_MHz": 0.197, "highest_NQR_line_MHz": 0.15}, "O": {"Vzz_1e21_V_per_m2": -14.5, "asymmetry": 0.2, "isotope": "17O", "quadrupole_coupling_size_MHz": 9.0, "highest_NQR_line_MHz": 2.68}, "N1": {"Vzz_1e21_V_per_m2": -8.05, "asymmetry": 0.19, "isotope": "14N", "quadrupole_coupling_size_MHz": 3.98, "highest_NQR_line_MHz": 3.17}, "N2": {"Vzz_1e21_V_per_m2": -9.5, "asymmetry": 0.28, "isotope": "14N", "quadrupole_coupling_size_MHz": 4.69, "highest_NQR_line_MHz": 3.85}, "Br1": {"Vzz_1e21_V_per_m2": 71.6, "asymmetry": 0.06, "Vzz_axis": "towards a neighbouring C", "isotope": "79Br", "quadrupole_coupling_size_MHz": 534, "highest_NQR_line_MHz": 267}, "Br2": {"Vzz_1e21_V_per_m2": 77.4, "asymmetry": 0.09, "Vzz_axis": "towards a neighbouring C", "isotope": "79Br", "quadrupole_coupling_size_MHz": 578, "highest_NQR_line_MHz": 289}, "Br3": {"Vzz_1e21_V_per_m2": 77.9, "asymmetry": 0.02, "Vzz_axis": "towards a neighbouring C", "isotope": "79Br", "quadrupole_coupling_size_MHz": 581, "highest_NQR_line_MHz": 291}}}, "ground_state": {"method": "r²SCAN+rVV10", "program": "dft", "energy_above_hull_meV_per_atom": 307, "magnetic_order": "none"}, "notes_on_the_results": {"notes": ["By Löwdin's projections, Br1's p orbital along the axis of Vzz holds 1.24 electrons, and the two across it 1.96 each on average; Br2's p orbital along the axis of Vzz holds 1.20 electrons, and the two across it 1.95 each on average; Br3's p orbital along the axis of Vzz holds 1.19 electrons, and the two across it 1.96 each on average. These counts move charge from anions to cations, so they compare only between sites with like neighbours, and to about 0.03 electron. In our tests such counts followed large changes of a gradient, but not always those of about 10%.", "Where the asymmetry is near 1, Vzz's sign and axis say little.", "The remaining notes are on the crystal's structure and ground state.", "Its volume ends 5% smaller than in the measured structure from which it began. The calculation leaves out thermal and zero-point expansion."]}, "run_times": {"this_property": ["r²SCAN+rVV10 single point with electric field gradients (74 atoms, 54 k-points): 35 s on 16 vCPUs (Intel Xeon).", "r²SCAN+rVV10 single point (74 atoms, 54 k-points): 82 s on 16 vCPUs (Intel Xeon).", "Together these used 31 vCPU-minutes."]}}